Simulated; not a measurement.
{"material": "amorphous Ga₀.₉Ta₀.₁O₁.₆ on Ge", "family": "amorphous insulators on silicon, germanium and other cubic channels", "design": {"channel": "Ge", "host": "Ga", "guest": "Ta", "share": 0.1, "nitrogen": 0}, "what": "one periodic stack of amorphous Ga₀.₉Ta₀.₁O₁.₆ and Ge(001), with two interfaces", "formula": "Ga50Ta6Ge88O106", "method": "A stack is periodic, with two abrupt interfaces on Ge(001), and has no native oxide, interlayer, hydrogen or fixed charge. The insulator has just enough extra anions to take the electrons of the faces' cut bonds. The insulator was melted and quenched between the faces by the learned potential PET-MAD, with every mass set to 25 u, under restraints that keep the channel whole, its back bonds free of anions, the anions apart and the film unpolarised. Then r²SCAN relaxed it for up to about eight steps at one k-point, with the channel's inner planes held, and lined up the two sides by the potentials at their atoms. The insulator's edges are medians over 6 cells of the glass alone, which PET-MAD quenched and r²SCAN relaxed. They are from PBE0 with 1/ε∞ of exact exchange, in one snapshot of PET-MAD's zero-point and 300 K vibrations. The channel's edges are HSE06's at r²SCAN's lattice, with the valence edge raised as spin–orbit coupling raises r²SCAN's. The code is our DFT code, but for the channel's lattice and spin–orbit shift and the glass's ε∞, which are VASP's.", "check_against_measurements": {"summary": "This method failed its check, against internal photoemission from one group on 12 channels and photoemission from seven groups on silicon. Between channels, a change in the insulator's conduction edge over the channel's valence edge was 0.68 eV off (root mean square), where 0.5 was allowed and predicting no change gives 0.70. A change of insulator was 0.69 eV off for electrons, against 0.64, and 0.87 for holes, against 0.92. Without silica, both were about twice as far off as predicting no change. Against internal photoemission, the conduction edges of insulators other than silica lay 0.5 eV too low on silicon, on average, and 0.5 eV too high on germanium. Barriers for holes were 0.7 eV too high on average, and Al₂O₃'s and HfO₂'s on silicon 0.9 to 2.3 eV too high. Nine of the alloy channels weren't compared, SiGe among them. The channel's gap, which the barrier for electrons subtracts, is unchecked, as are the density, the permittivity and the bonds.", "properties": {}}, "caveats": ["The potential feels no long-range field, and it sets where the ions near the interface end up, and so the interface's dipole. Melting eight pairs again in r²SCAN moved their mean barriers by up to 0.7 eV, and the standard errors leave that out.", "A stack has a gap if r²SCAN gives it over 0.3 eV at its one k-point. The others are averaged in, and the mean is unsound if they are the majority.", "By our own rule, a cell is partly crystallised if its cations' strongest Bragg peak is over half a perfect crystal's. Glassy ones have 0.15 to 0.4 of it, and some lie between.", "The hybrid's gaps of these glasses can miss those of real films by about 2 eV either way. Silica's is 9.9 eV against a measured 8.9 (Afanas'ev and Stesmans, 2000)."], "this_stack": {"electron_barrier_ev": 0.46, "hole_barrier_ev": 3.92, "r2scan_gap_at_one_k_point_ev": 0.94}, "mean_of_all_stacks": {"electron_barrier_ev": 0.684, "hole_barrier_ev": 3.696, "percent_with_a_gap": 100.0}, "partly_crystallised": false, "strongest_bragg_peak_of_the_cations": 0.166, "mean_atom_of_the_channel_faces": {"bonds_to_insulator_anions": 2.188, "bonds_to_insulator_cations": 0.062, "bonds_along_the_face": 0.0, "share_with_under_four_bonds": 0.0}, "largest_force_left_ev_angstrom": 0.028, "quench_ps": 14.7, "structure_from_learned_potential": {"lattice_angstrom": [[11.361, 0.0, 0.0], [0.0, 11.361, 0.0], [0.0, 0.0, 32.729]], "sites_fractional": [["Ge", 0.0328, 0.0191, 0.426], ["Ge", 0.2322, 0.2459, 0.4399], ["Ge", 0.982, 0.472, 0.4313], ["Ge", 0.2328, 0.7338, 0.4348], ["Ge", 0.5185, 0.0131, 0.4339], ["Ge", 0.7524, 0.2408, 0.435], ["Ge", 0.5167, 0.5329, 0.439], ["Ge", 0.735, 0.7384, 0.439], ["Ge", 0.1288, 0.3721, 0.3901], ["Ge", 0.3756, 0.1327, 0.3953], ["Ge", 0.1356, 0.8709, 0.3873], ["Ge", 0.379, 0.6298, 0.3919], ["Ge", 0.6207, 0.3773, 0.3964], ["Ge", 0.8738, 0.1208, 0.3893], ["Ge", 0.626, 0.871, 0.3917], ["Ge", 0.8712, 0.6247, 0.3939], ["Ge", 0.9997, 0.2496, 0.3472], ["Ge", 0.2578, 0.0052, 0.3479], ["Ge", 0.9978, 0.7479, 0.3484], ["Ge", 0.2535, 0.5021, 0.3487], ["Ge", 0.4995, 0.2537, 0.35], ["Ge", 0.7488, 0.9951, 0.3476], ["Ge", 0.4998, 0.7519, 0.3475], ["Ge", 0.7474, 0.4984, 0.3497], ["Ge", 0.125, 0.125, 0.3037], ["Ge", 0.375, 0.375, 0.3037], ["Ge", 0.125, 0.625, 0.3037], ["Ge", 0.375, 0.875, 0.3037], ["Ge", 0.625, 0.125, 0.3037], ["Ge", 0.875, 0.375, 0.3037], ["Ge", 0.625, 0.625, 0.3037], ["Ge", 0.875, 0.875, 0.3037], ["Ge", 0.0, 0.0, 0.2603], ["Ge", 0.25, 0.25, 0.2603], ["Ge", 0.0, 0.5, 0.2603], ["Ge", 0.25, 0.75, 0.2603], ["Ge", 0.5, 0.0, 0.2603], ["Ge", 0.75, 0.25, 0.2603], ["Ge", 0.5, 0.5, 0.2603], ["Ge", 0.75, 0.75, 0.2603], ["Ge", 0.125, 0.375, 0.2169], ["Ge", 0.375, 0.125, 0.2169], ["Ge", 0.125, 0.875, 0.2169], ["Ge", 0.375, 0.625, 0.2169], ["Ge", 0.625, 0.375, 0.2169], ["Ge", 0.875, 0.125, 0.2169], ["Ge", 0.625, 0.875, 0.2169], ["Ge", 0.875, 0.625, 0.2169], ["Ge", 0.0, 0.25, 0.1736], ["Ge", 0.25, 0.0, 0.1736], ["Ge", 0.0, 0.75, 0.1736], ["Ge", 0.25, 0.5, 0.1736], ["Ge", 0.5, 0.25, 0.1736], ["Ge", 0.75, 0.0, 0.1736], ["Ge", 0.5, 0.75, 0.1736], ["Ge", 0.75, 0.5, 0.1736], ["Ge", 0.125, 0.125, 0.1302], ["Ge", 0.375, 0.375, 0.1302], ["Ge", 0.125, 0.625, 0.1302], ["Ge", 0.375, 0.875, 0.1302], ["Ge", 0.625, 0.125, 0.1302], ["Ge", 0.875, 0.375, 0.1302], ["Ge", 0.625, 0.625, 0.1302], ["Ge", 0.875, 0.875, 0.1302], ["Ge", 0.0043, 0.0006, 0.0834], ["Ge", 0.2516, 0.247, 0.0867], ["Ge", 0.0048, 0.4972, 0.0864], ["Ge", 0.2511, 0.7491, 0.0842], ["Ge", 0.5002, 0.0022, 0.086], ["Ge", 0.7562, 0.2463, 0.0833], ["Ge", 0.5052, 0.4939, 0.0879], ["Ge", 0.7461, 0.7562, 0.0904], ["Ge", 0.1126, 0.3515, 0.0431], ["Ge", 0.3887, 0.1351, 0.0415], ["Ge", 0.1361, 0.8807, 0.0373], ["Ge", 0.3772, 0.6118, 0.0459], ["Ge", 0.6328, 0.3787, 0.0418], ["Ge", 0.8735, 0.1152, 0.0363], ["Ge", 0.6247, 0.8736, 0.0456], ["Ge", 0.8765, 0.6392, 0.0506], ["Ge", 0.0197, 0.2064, 0.9831], ["Ge", 0.26, 0.0261, 0.9945], ["Ge", 0.9711, 0.777, 0.0025], ["Ge", 0.2658, 0.4639, 0.0071], ["Ge", 0.4912, 0.2836, 0.9947], ["Ge", 0.7508, 0.9703, 0.9911], ["Ge", 0.521, 0.7188, 0.006], ["Ge", 0.7465, 0.5313, 0.0059], ["O", 0.3646, 0.6447, 0.5831], ["O", 0.1747, 0.76, 0.6119], ["O", 0.7258, 0.1939, 0.6698], ["O", 0.5837, 0.5732, 0.8375], ["O", 0.4331, 0.5098, 0.4821], ["O", 0.2543, 0.5035, 0.6303], ["Ta", 0.0156, 0.5159, 0.9523], ["Ga", 0.9295, 0.8364, 0.5091], ["O", 0.6948, 0.8036, 0.7572], ["O", 0.6344, 0.6246, 0.9849], ["O", 0.9946, 0.199, 0.5216], ["Ga", 0.8362, 0.8968, 0.7648], ["O", 0.3354, 0.9393, 0.8647], ["O", 0.7473, 0.5624, 0.592], ["O", 0.6456, 0.7819, 0.6672], ["O", 0.1627, 0.1402, 0.9787], ["O", 0.8561, 0.8945, 0.71], ["Ta", 0.3137, 0.2587, 0.7193], ["Ga", 0.9018, 0.5769, 0.7941], ["O", 0.9675, 0.955, 0.5475], ["O", 0.9637, 0.848, 0.7918], ["Ga", 0.9729, 0.22, 0.5786], ["O", 0.2388, 0.0144, 0.6372], ["O", 0.5359, 0.4985, 0.6393], ["O", 0.0457, 0.5261, 0.6027], ["O", 0.8275, 0.6431, 0.6668], ["O", 0.7732, 0.0018, 0.8008], ["Ga", 0.0231, 0.131, 0.8155], ["O", 0.7551, 0.08, 0.9493], ["O", 0.2621, 0.7927, 0.4831], ["Ga", 0.0235, 0.6481, 0.8617], ["O", 0.232, 0.1993, 0.8906], ["O", 0.002, 0.7086, 0.5285], ["O", 0.8598, 0.594, 0.7407], ["O", 0.176, 0.5285, 0.9686], ["O", 0.8868, 0.3429, 0.4421], ["Ta", 0.2502, 0.2551, 0.8268], ["O", 0.3448, 0.0034, 0.9474], ["O", 0.5888, 0.7731, 0.5854], ["Ga", 0.0685, 0.0561, 0.5154], ["Ga", 0.2155, 0.5614, 0.7058], ["Ga", 0.479, 0.5112, 0.7345], ["Ga", 0.3253, 0.4396, 0.5145], ["O", 0.9917, 0.4716, 0.4871], ["O", 0.0075, 0.1332, 0.6833], ["O", 0.139, 0.9101, 0.7086], ["O", 0.9756, 0.0342, 0.8569], ["Ga", 0.5522, 0.9137, 0.763], ["O", 0.7621, 0.2438, 0.4908], ["Ga", 0.7378, 0.6012, 0.8596], ["Ga", 0.1224, 0.4126, 0.6417], ["Ga", 0.1843, 0.0057, 0.7579], ["O", 0.1993, 0.6292, 0.7566], ["O", 0.9173, 0.3357, 0.7137], ["Ga", 0.9058, 0.3283, 0.5026], ["Ga", 0.7258, 0.7099, 0.6187], ["O", 0.3931, 0.8522, 0.6443], ["O", 0.7464, 0.1403, 0.8744], ["O", 0.3969, 0.1946, 0.8491], ["O", 0.6252, 0.2841, 0.5971], ["Ta", 0.7246, 0.7005, 0.7109], ["O", 0.8866, 0.2243, 0.8005], ["O", 0.616, 0.5858, 0.7154], ["O", 0.8204, 0.414, 0.6464], ["O", 0.9811, 0.134, 0.9302], ["O", 0.1911, 0.0982, 0.8086], ["O", 0.9982, 0.681, 0.9608], ["Ga", 0.6333, 0.4328, 0.8096], ["O", 0.8319, 0.8915, 0.8888], ["Ta", 0.2125, 0.8535, 0.6559], ["O", 0.4241, 0.6344, 0.7661], ["O", 0.6789, 0.0583, 0.5554], ["O", 0.2483, 0.8682, 0.7819], ["Ga", 0.9443, 0.875, 0.8458], ["Ga", 0.281, 0.054, 0.5802], ["O", 0.4433, 0.8523, 0.7253], ["Ga", 0.4848, 0.8977, 0.9364], ["O", 0.2102, 0.2806, 0.6687], ["O", 0.8719, 0.6855, 0.839], ["O", 0.6586, 0.1955, 0.7631], ["O", 0.3805, 0.1657, 0.5964], ["O", 0.6021, 0.0034, 0.6293], ["O", 0.3745, 0.9114, 0.5622], ["O", 0.7415, 0.6496, 0.9104], ["O", 0.5546, 0.8242, 0.8884], ["O", 0.0464, 0.3343, 0.9467], ["O", 0.0053, 0.9522, 0.4743], ["O", 0.0525, 0.5597, 0.815], ["Ga", 0.1388, 0.1476, 0.6453], ["O", 0.3387, 0.4513, 0.7124], ["Ga", 0.407, 0.5046, 0.6083], ["Ga", 0.5268, 0.9068, 0.6743], ["Ga", 0.347, 0.087, 0.8949], ["O", 0.8855, 0.3591, 0.5593], ["O", 0.466, 0.9565, 0.4799], ["Ga", 0.6904, 0.1391, 0.6148], ["O", 0.1273, 0.1274, 0.451], ["O", 0.7907, 0.8115, 0.482], ["O", 0.3735, 0.3788, 0.9801], ["O", 0.0149, 0.5267, 0.8965], ["O", 0.6471, 0.8867, 0.9565], ["O", 0.631, 0.6306, 0.4559], ["Ga", 0.907, 0.5022, 0.6941], ["Ga", 0.6671, 0.4298, 0.6211], ["O", 0.0909, 0.7953, 0.8626], ["O", 0.4009, 0.4045, 0.5637], ["O", 0.2621, 0.7154, 0.6904], ["O", 0.6216, 0.2833, 0.8328], ["Ga", 0.4271, 0.7873, 0.5931], ["O", 0.8622, 0.1176, 0.608], ["Ga", 0.5016, 0.2039, 0.8034], ["O", 0.0261, 0.9159, 0.6423], ["O", 0.1131, 0.1326, 0.5894], ["Ga", 0.9254, 0.9539, 0.6013], ["O", 0.2039, 0.5413, 0.5351], ["O", 0.1633, 0.2984, 0.7563], ["Ga", 0.9892, 0.9672, 0.6952], ["O", 0.2696, 0.4203, 0.8264], ["O", 0.0723, 0.5041, 0.687], ["Ga", 0.1921, 0.6102, 0.5888], ["O", 0.5479, 0.4028, 0.7658], ["O", 0.0239, 0.0784, 0.7587], ["Ga", 0.6526, 0.9207, 0.5828], ["Ga", 0.2164, 0.557, 0.8055], ["Ga", 0.4644, 0.6703, 0.8196], ["O", 0.3035, 0.6757, 0.837], ["O", 0.0084, 0.2989, 0.6292], ["Ga", 0.0867, 0.6007, 0.5025], ["Ga", 0.8794, 0.2538, 0.665], ["Ga", 0.475, 0.2582, 0.5678], ["O", 0.7865, 0.4833, 0.8212], ["O", 0.2252, 0.0327, 0.5251], ["O", 0.8604, 0.4764, 0.9723], ["O", 0.5038, 0.823, 0.809], ["O", 0.8763, 0.8809, 0.9778], ["O", 0.429, 0.7805, 0.9686], ["Ga", 0.333, 0.9174, 0.5073], ["O", 0.5079, 0.226, 0.5155], ["O", 0.2686, 0.1017, 0.722], ["Ga", 0.8648, 0.0502, 0.9029], ["O", 0.4693, 0.2363, 0.7014], ["O", 0.5405, 0.0399, 0.8063], ["O", 0.5501, 0.251, 0.9462], ["Ga", 0.8937, 0.4856, 0.5949], ["O", 0.0751, 0.2691, 0.8454], ["Ga", 0.7086, 0.8041, 0.912], ["Ga", 0.2396, 0.831, 0.8378], ["Ga", 0.6338, 0.1458, 0.9174], ["Ta", 0.7446, 0.1587, 0.8122], ["Ga", 0.0788, 0.2358, 0.9012], ["Ga", 0.3197, 0.7563, 0.7451], ["Ga", 0.4999, 0.9358, 0.85], ["Ga", 0.0304, 0.2327, 0.7351], ["O", 0.5143, 0.0444, 0.8992], ["O", 0.3671, 0.2508, 0.7774], ["O", 0.1268, 0.6238, 0.448], ["O", 0.7985, 0.8486, 0.5977], ["O", 0.5945, 0.0043, 0.7151], ["O", 0.2534, 0.318, 0.4862], ["Ga", 0.6384, 0.1433, 0.5093], ["O", 0.6393, 0.1019, 0.4527], ["Ga", 0.6133, 0.1649, 0.7103]]}, "structure_after_r2scan": {"lattice_angstrom": [[11.361, 0.0, 0.0], [0.0, 11.361, 0.0], [0.0, 0.0, 32.729]], "sites_fractional": [["Ge", 0.0277, 0.0173, 0.4227], ["Ge", 0.2259, 0.2433, 0.438], ["Ge", 0.9767, 0.4719, 0.4288], ["Ge", 0.231, 0.7352, 0.4325], ["Ge", 0.5138, 0.011, 0.4325], ["Ge", 0.7474, 0.2409, 0.4326], ["Ge", 0.5136, 0.5314, 0.4377], ["Ge", 0.7301, 0.735, 0.4381], ["Ge", 0.1254, 0.3722, 0.3892], ["Ge", 0.3731, 0.1324, 0.3948], ["Ge", 0.1342, 0.8716, 0.3854], ["Ge", 0.3774, 0.629, 0.3912], ["Ge", 0.6173, 0.3775, 0.3956], ["Ge", 0.8696, 0.1207, 0.3883], ["Ge", 0.6227, 0.869, 0.3915], ["Ge", 0.8679, 0.6257, 0.3931], ["Ge", 0.9982, 0.2483, 0.3463], ["Ge", 0.2578, 0.0055, 0.3466], ["Ge", 0.996, 0.7465, 0.3474], ["Ge", 0.2522, 0.501, 0.3478], ["Ge", 0.4984, 0.2529, 0.3489], ["Ge", 0.7462, 0.9931, 0.3468], ["Ge", 0.4985, 0.7505, 0.3464], ["Ge", 0.7458, 0.4979, 0.3488], ["Ge", 0.125, 0.125, 0.3037], ["Ge", 0.375, 0.375, 0.3037], ["Ge", 0.125, 0.625, 0.3037], ["Ge", 0.375, 0.875, 0.3037], ["Ge", 0.625, 0.125, 0.3037], ["Ge", 0.875, 0.375, 0.3037], ["Ge", 0.625, 0.625, 0.3037], ["Ge", 0.875, 0.875, 0.3037], ["Ge", 0.0, 0.0, 0.2603], ["Ge", 0.25, 0.25, 0.2603], ["Ge", 0.0, 0.5, 0.2603], ["Ge", 0.25, 0.75, 0.2603], ["Ge", 0.5, 0.0, 0.2603], ["Ge", 0.75, 0.25, 0.2603], ["Ge", 0.5, 0.5, 0.2603], ["Ge", 0.75, 0.75, 0.2603], ["Ge", 0.125, 0.375, 0.2169], ["Ge", 0.375, 0.125, 0.2169], ["Ge", 0.125, 0.875, 0.2169], ["Ge", 0.375, 0.625, 0.2169], ["Ge", 0.625, 0.375, 0.2169], ["Ge", 0.875, 0.125, 0.2169], ["Ge", 0.625, 0.875, 0.2169], ["Ge", 0.875, 0.625, 0.2169], ["Ge", 0.0, 0.25, 0.1736], ["Ge", 0.25, 0.0, 0.1736], ["Ge", 0.0, 0.75, 0.1736], ["Ge", 0.25, 0.5, 0.1736], ["Ge", 0.5, 0.25, 0.1736], ["Ge", 0.75, 0.0, 0.1736], ["Ge", 0.5, 0.75, 0.1736], ["Ge", 0.75, 0.5, 0.1736], ["Ge", 0.125, 0.125, 0.1302], ["Ge", 0.375, 0.375, 0.1302], ["Ge", 0.125, 0.625, 0.1302], ["Ge", 0.375, 0.875, 0.1302], ["Ge", 0.625, 0.125, 0.1302], ["Ge", 0.875, 0.375, 0.1302], ["Ge", 0.625, 0.625, 0.1302], ["Ge", 0.875, 0.875, 0.1302], ["Ge", 0.0026, 0.0022, 0.083], ["Ge", 0.2501, 0.2471, 0.0866], ["Ge", 0.0044, 0.4965, 0.0866], ["Ge", 0.2498, 0.7499, 0.0845], ["Ge", 0.4995, 0.0018, 0.0864], ["Ge", 0.7553, 0.2462, 0.0835], ["Ge", 0.503, 0.4951, 0.0876], ["Ge", 0.7447, 0.7573, 0.0905], ["Ge", 0.1118, 0.3524, 0.0425], ["Ge", 0.3845, 0.1323, 0.0413], ["Ge", 0.1321, 0.8792, 0.0368], ["Ge", 0.3728, 0.612, 0.0452], ["Ge", 0.6308, 0.3778, 0.0415], ["Ge", 0.8671, 0.1126, 0.0352], ["Ge", 0.6198, 0.8708, 0.0448], ["Ge", 0.8741, 0.6371, 0.0511], ["Ge", 0.0173, 0.2106, 0.9855], ["Ge", 0.2534, 0.0259, 0.9946], ["Ge", 0.9661, 0.7748, 0.0035], ["Ge", 0.2622, 0.4635, 0.0067], ["Ge", 0.4863, 0.2807, 0.9959], ["Ge", 0.746, 0.9664, 0.991], ["Ge", 0.5182, 0.7161, 0.0056], ["Ge", 0.7446, 0.5313, 0.0064], ["O", 0.3543, 0.6432, 0.5803], ["O", 0.1655, 0.7577, 0.6089], ["O", 0.7121, 0.1903, 0.6669], ["O", 0.568, 0.5719, 0.8358], ["O", 0.4299, 0.5079, 0.4812], ["O", 0.2432, 0.5043, 0.6279], ["Ta", 0.0117, 0.5153, 0.9503], ["Ga", 0.9257, 0.8363, 0.5063], ["O", 0.6837, 0.7984, 0.7532], ["O", 0.6335, 0.6241, 0.9845], ["O", 0.9876, 0.1995, 0.5184], ["Ga", 0.8212, 0.8976, 0.7605], ["O", 0.323, 0.9353, 0.8624], ["O", 0.7386, 0.5632, 0.5881], ["O", 0.6303, 0.7752, 0.665], ["O", 0.1571, 0.1392, 0.9778], ["O", 0.8421, 0.903, 0.706], ["Ta", 0.2983, 0.2579, 0.7163], ["Ga", 0.8861, 0.5703, 0.7906], ["O", 0.9589, 0.9581, 0.5441], ["O", 0.9491, 0.8513, 0.7879], ["Ga", 0.9645, 0.2192, 0.5747], ["O", 0.23, 0.0121, 0.6342], ["O", 0.5273, 0.5001, 0.635], ["O", 0.0354, 0.5264, 0.5991], ["O", 0.8128, 0.6398, 0.664], ["O", 0.7561, 0.0, 0.7972], ["Ga", 0.0086, 0.1345, 0.8128], ["O", 0.748, 0.0747, 0.9479], ["O", 0.2601, 0.7905, 0.4816], ["Ga", 0.0074, 0.6473, 0.8576], ["O", 0.2225, 0.1937, 0.8893], ["O", 0.0023, 0.7114, 0.5268], ["O", 0.8448, 0.5859, 0.737], ["O", 0.172, 0.5216, 0.9667], ["O", 0.8831, 0.3421, 0.4399], ["Ta", 0.2398, 0.2499, 0.827], ["O", 0.336, 0.9986, 0.9468], ["O", 0.5789, 0.7714, 0.5829], ["Ga", 0.0629, 0.0583, 0.51], ["Ga", 0.2005, 0.5587, 0.702], ["Ga", 0.4621, 0.5067, 0.7328], ["Ga", 0.3173, 0.4378, 0.5112], ["O", 0.9853, 0.4744, 0.4848], ["O", 0.999, 0.1307, 0.6789], ["O", 0.1258, 0.9086, 0.7055], ["O", 0.9622, 0.0346, 0.8535], ["Ga", 0.5355, 0.9125, 0.7607], ["O", 0.7548, 0.2449, 0.4887], ["Ga", 0.7226, 0.6032, 0.8561], ["Ga", 0.1115, 0.4116, 0.6375], ["Ga", 0.1686, 0.0054, 0.7549], ["O", 0.1856, 0.6238, 0.7535], ["O", 0.9014, 0.3303, 0.7087], ["Ga", 0.8995, 0.3296, 0.4991], ["Ga", 0.7151, 0.7091, 0.6155], ["O", 0.3819, 0.8475, 0.6419], ["O", 0.7326, 0.1339, 0.8728], ["O", 0.3868, 0.1901, 0.8471], ["O", 0.6135, 0.2834, 0.5941], ["Ta", 0.7077, 0.6912, 0.7083], ["O", 0.8688, 0.224, 0.8003], ["O", 0.6009, 0.575, 0.7137], ["O", 0.8088, 0.4106, 0.6415], ["O", 0.9732, 0.1282, 0.9296], ["O", 0.1766, 0.0995, 0.8055], ["O", 0.9975, 0.6776, 0.9624], ["Ga", 0.6166, 0.4293, 0.809], ["O", 0.8232, 0.8895, 0.8865], ["Ta", 0.2014, 0.8515, 0.6525], ["O", 0.4108, 0.6347, 0.7628], ["O", 0.667, 0.0592, 0.5537], ["O", 0.2333, 0.8674, 0.7792], ["Ga", 0.9306, 0.8768, 0.8419], ["Ga", 0.2718, 0.0519, 0.577], ["O", 0.4276, 0.8515, 0.723], ["Ga", 0.477, 0.892, 0.9354], ["O", 0.2018, 0.2794, 0.6639], ["O", 0.857, 0.6839, 0.834], ["O", 0.6391, 0.1948, 0.7618], ["O", 0.3727, 0.1623, 0.5933], ["O", 0.5912, 0.9991, 0.6269], ["O", 0.3663, 0.9103, 0.5601], ["O", 0.734, 0.6487, 0.9071], ["O", 0.5454, 0.8221, 0.8866], ["O", 0.0379, 0.3317, 0.9458], ["O", 0.0005, 0.9487, 0.4711], ["O", 0.0365, 0.5545, 0.8118], ["Ga", 0.1316, 0.146, 0.6416], ["O", 0.3246, 0.449, 0.7094], ["Ga", 0.3957, 0.5031, 0.6052], ["Ga", 0.5157, 0.9041, 0.6717], ["Ga", 0.3379, 0.0814, 0.8944], ["O", 0.8754, 0.3581, 0.5558], ["O", 0.4641, 0.9611, 0.4801], ["Ga", 0.6758, 0.1372, 0.6116], ["O", 0.1194, 0.1253, 0.4499], ["O", 0.7846, 0.8064, 0.482], ["O", 0.3712, 0.3778, 0.9809], ["O", 0.0066, 0.5324, 0.8946], ["O", 0.6394, 0.8836, 0.9551], ["O", 0.6287, 0.6261, 0.4557], ["Ga", 0.8928, 0.4961, 0.6897], ["Ga", 0.6571, 0.4305, 0.616], ["O", 0.0758, 0.7941, 0.8582], ["O", 0.3883, 0.4015, 0.5614], ["O", 0.2469, 0.7139, 0.6878], ["O", 0.6067, 0.2794, 0.8316], ["Ga", 0.4171, 0.785, 0.5902], ["O", 0.8515, 0.1202, 0.606], ["Ga", 0.4879, 0.2036, 0.799], ["O", 0.0155, 0.9124, 0.6381], ["O", 0.1042, 0.1311, 0.5864], ["Ga", 0.9154, 0.9546, 0.5973], ["O", 0.1963, 0.5388, 0.5322], ["O", 0.1476, 0.3048, 0.7482], ["Ga", 0.9779, 0.9654, 0.6903], ["O", 0.2543, 0.4155, 0.824], ["O", 0.0579, 0.5006, 0.683], ["Ga", 0.1815, 0.6093, 0.585], ["O", 0.5215, 0.4008, 0.7676], ["O", 0.0095, 0.0831, 0.756], ["Ga", 0.6419, 0.9193, 0.5797], ["Ga", 0.2004, 0.5511, 0.8024], ["Ga", 0.4491, 0.6673, 0.8165], ["O", 0.2876, 0.6726, 0.8332], ["O", 0.9984, 0.2983, 0.6251], ["Ga", 0.0821, 0.6026, 0.499], ["Ga", 0.8664, 0.2486, 0.6591], ["Ga", 0.4642, 0.2566, 0.5641], ["O", 0.7698, 0.4814, 0.8185], ["O", 0.2176, 0.0305, 0.5223], ["O", 0.8585, 0.4772, 0.9721], ["O", 0.494, 0.8188, 0.807], ["O", 0.8679, 0.8726, 0.9775], ["O", 0.4249, 0.7738, 0.9676], ["Ga", 0.3283, 0.9172, 0.5047], ["O", 0.5007, 0.2256, 0.5124], ["O", 0.2506, 0.1013, 0.7185], ["Ga", 0.8569, 0.0483, 0.9017], ["O", 0.4566, 0.2336, 0.7003], ["O", 0.5231, 0.0367, 0.8037], ["O", 0.5413, 0.2408, 0.9474], ["Ga", 0.8842, 0.4856, 0.5901], ["O", 0.0653, 0.2653, 0.8451], ["Ga", 0.7, 0.8029, 0.9104], ["Ga", 0.2258, 0.8289, 0.835], ["Ga", 0.6241, 0.1385, 0.9173], ["Ta", 0.7287, 0.1556, 0.8115], ["Ga", 0.0685, 0.2295, 0.9012], ["Ga", 0.3035, 0.7541, 0.7422], ["Ga", 0.4882, 0.9324, 0.8481], ["Ga", 0.0185, 0.2307, 0.7288], ["O", 0.5034, 0.0401, 0.8976], ["O", 0.3473, 0.2446, 0.7751], ["O", 0.1238, 0.6255, 0.4453], ["O", 0.7879, 0.8496, 0.5958], ["O", 0.5819, 0.0014, 0.713], ["O", 0.2448, 0.3145, 0.4849], ["Ga", 0.6315, 0.1429, 0.506], ["O", 0.6363, 0.0995, 0.4504], ["Ga", 0.601, 0.1624, 0.7079]]}, "definitions": "The barrier for holes is the channel's valence edge less the insulator's, and that for electrons is the insulator's conduction edge less the channel's. By our own rule, the glass's valence edge passes over one filled level for every 20 anions, which in oxides usually puts it 0.2 to 0.7 eV under the highest, and with nitrogen can put it further. Its conduction edge passes over up to as many empty levels that are spread over fewer than ten atoms.", "run_times": ["r²SCAN and HSE06 on the channel's crystal in our DFT code (8 atoms): 44 s on 16 vCPUs (Intel Xeon).", "melt, quench and vibrations of the glass with PET-MAD, 6 runs (120 atoms): 2,611 to 5,065 s each on 4 vCPUs (AMD EPYC).", "r²SCAN relaxation of the glass in our DFT code, 6 runs (120 atoms): 136 to 478 s each on 16 vCPUs (AMD EPYC, Intel Xeon).", "levels of the glass in our DFT code, once with HSE06 and twice with dielectric-dependent PBE0, 6 runs (120 atoms): 366 to 683 s each on 16 vCPUs (AMD EPYC).", "melt and quench of the insulator on the channel with PET-MAD, 10 runs (250 atoms): 560 to 2,364 s each on 16 vCPUs (AMD EPYC, Intel Xeon).", "r²SCAN relaxation of the stack in our DFT code, 10 runs (250 atoms): 265 to 621 s each on 16 vCPUs (AMD EPYC, Intel Xeon)."]}